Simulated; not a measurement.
{"formula": "CsV3[BP2O8(OH)2]2·2H2O", "space_group": "C2/m", "property": "electric field gradients and quadrupole couplings", "method": {"name": "r²SCAN+U (U = 1 eV on V)", "program": "dft", "known_error": "In our tests on 74 crystals, none a known magnet or with a U, 83 quadrupole couplings lay typically 10% from the measured ones, but small ones can be far off, and in four salts with nearly degenerate d orbitals Fe's Mössbauer splittings were mostly 1.6 to 3 times too large."}, "notes": ["The gradients are for atoms at rest. Vzz is the tensor's principal value of largest size. A coupling is the size of eQVzz/h, for the isotope's tabulated quadrupole moment Q (Stone, IAEA, INDC(NDS)-0833, 2021). A site's number counts its element's sites in the structure's order.", "The gradients are those of the magnetic state, whose order, uneven filling of the orbitals or slight distortion can give a site a gradient or an asymmetry that the structure's symmetry forbids. Where it makes a site's atoms differ, the largest is given. An NQR line leaves out the hyperfine field of that order, which would split it.", "Our tests had no ²H. Where water or a CH₃, NH₃ or NH₄ group turns, a measured coupling is an average, and can be far smaller.", "The remaining notes are on the crystal's structure and ground state.", "In our tests on oxides, the gap in r²SCAN with a U missed measured ones by 0.5 eV on average, and was about as often too wide as too narrow.", "r²SCAN+U can choose the wrong magnetic order, or give one to a crystal that really has none."], "caution": "The crystal's structure or ground state is in some doubt; see the notes after the results.", "structure": {"cell": {"a": 9.56, "b": 18.523, "c": 5.04, "beta": 110.51}, "sites": [["Cs", "2a", 0, 0, 0], ["V", "2d", 0, 0.5, 0.5], ["V", "4e", 0.25, 0.25, 0], ["H", "8j", 0.0281, 0.248, 0.2559], ["H", "8j", 0.1389, 0.459, 0.0315], ["B", "4h", 0, 0.1652, 0.5], ["P", "8j", 0.2143, 0.3605, 0.4793], ["O", "4i", 0.3492, 0, 0.0817], ["O", "8j", 0.0509, 0.2117, 0.7528], ["O", "8j", 0.117, 0.4275, 0.3742], ["O", "8j", 0.1238, 0.1174, 0.5049], ["O", "8j", 0.16, 0.2992, 0.2645], ["O", "8j", 0.2162, 0.3398, 0.7729]], "relaxed_in": "r²SCAN+U (U = 1 eV on V)", "starting_structure": "a calculated one from the Materials Project"}, "values": {"sites": {"Cs": {"Vzz_1e21_V_per_m2": -2.01, "asymmetry": 0.62, "isotope": "133Cs", "quadrupole_coupling_size_MHz": 0.167, "highest_NQR_line_MHz": 0.034}, "V1": {"Vzz_1e21_V_per_m2": -7.6, "asymmetry": 0.12, "isotope": "51V", "quadrupole_coupling_size_MHz": 9.55, "highest_NQR_line_MHz": 2.04}, "V2": {"Vzz_1e21_V_per_m2": -8.72, "asymmetry": 0.39, "isotope": "51V", "quadrupole_coupling_size_MHz": 11.0, "highest_NQR_line_MHz": 2.31}, "H1": {"Vzz_1e21_V_per_m2": 2.63, "asymmetry": 0.14, "isotope": "2H", "quadrupole_coupling_size_MHz": 0.182, "highest_NQR_line_MHz": 0.143}, "H2": {"Vzz_1e21_V_per_m2": 3.54, "asymmetry": 0.09, "isotope": "2H", "quadrupole_coupling_size_MHz": 0.245, "highest_NQR_line_MHz": 0.189}, "B": {"Vzz_1e21_V_per_m2": -0.146, "asymmetry": 0.16, "Vzz_axis": "at 37° to its shortest bond (to O)", "isotope": "11B", "quadrupole_coupling_size_MHz": 0.144, "highest_NQR_line_MHz": 0.072}, "P": {"Vzz_1e21_V_per_m2": 2.7, "asymmetry": 0.21}, "O1": {"Vzz_1e21_V_per_m2": -13.0, "asymmetry": 0.7, "isotope": "17O", "quadrupole_coupling_size_MHz": 8.03, "highest_NQR_line_MHz": 2.23}, "O2": {"Vzz_1e21_V_per_m2": -10.9, "asymmetry": 0.6, "isotope": "17O", "quadrupole_coupling_size_MHz": 6.73, "highest_NQR_line_MHz": 1.9}, "O3": {"Vzz_1e21_V_per_m2": 9.21, "asymmetry": 0.22, "isotope": "17O", "quadrupole_coupling_size_MHz": 5.7, "highest_NQR_line_MHz": 1.69}, "O4": {"Vzz_1e21_V_per_m2": 11.7, "asymmetry": 0.51, "isotope": "17O", "quadrupole_coupling_size_MHz": 7.22, "highest_NQR_line_MHz": 2.07}, "O5": {"Vzz_1e21_V_per_m2": 9.37, "asymmetry": 0.51, "isotope": "17O", "quadrupole_coupling_size_MHz": 5.8, "highest_NQR_line_MHz": 1.66}, "O6": {"Vzz_1e21_V_per_m2": 8.97, "asymmetry": 0.06, "isotope": "17O", "quadrupole_coupling_size_MHz": 5.55, "highest_NQR_line_MHz": 1.66}}}, "ground_state": {"method": "r²SCAN+U", "program": "dft", "energy_above_hull_meV_per_atom": 0, "magnetic_order": "ferromagnetic", "kind_of_order_is_decided_in_this_method": false}, "notes_on_the_results": {"notes": ["By Löwdin's projections, B's p orbital along the axis of Vzz holds 0.58 electrons, and the two across it 0.58 each on average. These counts move charge from anions to cations, so they compare only between sites with like neighbours, and to about 0.03 electron. In our tests an imbalance of under 0.2 electron followed the gradient poorly.", "The remaining notes are on the crystal's structure and ground state.", "The magnetic order is undecided, since the lowest states are too close to rank with confidence.", "The gap depends on the order: in r²SCAN+U and on the same k-points, another state, with opposed spins and no net moment, has a gap that is 0.14 eV wider.", "The electrons with a U may settle in several states, and this is the lowest that a search found in this cell."]}, "run_times": {"this_property": ["r²SCAN+U single point with electric field gradients (40 atoms, 108 k-points, spin-polarised): 66 s on 16 vCPUs (AMD EPYC).", "r²SCAN+U single point (40 atoms, 108 k-points, spin-polarised): 77 s on 16 vCPUs (AMD EPYC).", "Together these used 38 vCPU-minutes."]}}